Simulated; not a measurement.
{"formula": "Hg2IrBr8", "space_group": "C2/m", "property": "relaxed structure and formation energy", "method": {"name": "r²SCAN+rVV10", "program": "The DFT code, and the DFT code for spin–orbit coupling, in r²SCAN's locally collinear form", "known_error": "On layered crystals in our tests, it missed measured formation enthalpies by 0.08 eV per atom and volumes by 1.9% on average. Its competing phases and elements may have used any of our builds. Put on one zero, their energies agreed within 0.13 meV per atom in nine of ten, but about one magnetic run in fifty ended in another state."}, "notes": ["The values with spin–orbit coupling rest on a further run, with no atom moved and the spins started along c. All the others leave it out.", "The hull is built from a list of measured and predicted phases of these elements, in the same method. Most of those were relaxed by a learned potential and then loosely by DFT, which in a few left the potential's cell as it was.", "In our tests the cohesive energies of 22 transition metals missed by 0.4 eV per atom on average, and a compound carries its elements' errors in proportion.", "A label such as Br1 counts that element's sites, in the structure's order.", "Our list of phases has no other structure of this formula, so none was compared.", "Its gap is called direct or indirect in the zone of the magnetic cell, which is twice as large as the crystal's primitive cell and folds its bands.", "Without a U, the gap in r²SCAN+rVV10 of a compound with moments on an open d shell can be several times too narrow.", "The magnetic orders were compared without spin–orbit coupling, which is strong on Ir, and can change which is lowest.", "r²SCAN+rVV10 can choose the wrong magnetic order, or give one to a crystal that really has none."], "values": {"formation_energy_eV_per_atom": -0.412, "energy_above_hull_meV_per_atom": 24, "cohesive_energy_eV_per_atom": 2.32, "band_gap_eV": 0.25, "gap_is_direct": false, "least_direct_gap_eV": 0.3, "density_g_per_cm3": 6.33, "volume_Å3_per_atom": 29.42, "magnetic_order": "antiferromagnetic", "kind_of_order_is_decided_in_this_method": true, "net_moment_μB_per_formula_unit": 0.0, "formation_energy_with_spin_orbit_eV_per_atom": -0.415, "band_gap_with_spin_orbit_eV": 0.26, "dimensions_of_bonding": 2, "is_polar": false, "nearest_neighbours_Å": {"Ir–Br": 2.46, "Hg–Br": 2.72}, "neighbours": {"Hg": "6 Br (2 at 2.72, 2 at 2.79 and 2 at 2.96 Å) [HgBr₆ octahedron, angles 75 to 96°]", "Ir": "6 Br (4 at 2.46 and 2 at 2.49 Å) [IrBr₆ octahedron]", "Br1": "1 Ir at 2.49 Å and 2 Hg at 2.96 Å", "Br2": "2 Hg at 2.72 Å (85° apart)", "Br3": "1 Ir at 2.46 Å and 1 Hg at 2.79 Å (Ir–Br–Hg 99°)"}, "shortest_distances_of_other_pairs_Å": {"Hg–Hg": 3.69}, "lowest_mixture_of_other_formulas": [{"formula": "HgBr2", "space_group": "Cmc2_1", "share_of_atoms": 0.545, "formation_energy_eV_per_atom": -0.542, "structure_is_from": "the Materials Project"}, {"formula": "IrBr3", "space_group": "C2/m", "share_of_atoms": 0.364, "formation_energy_eV_per_atom": -0.386, "structure_is_from": "the Materials Project"}, {"formula": "Br2", "share_of_atoms": 0.091}], "energy_above_that_mixture_meV_per_atom": 24}, "structure": {"cell": {"a": 11.957, "b": 7.998, "c": 6.768, "beta": 89.41}, "sites": [["Hg", "4h", 0, 0.2696, 0.5], ["Ir", "2a", 0, 0, 0], ["Br", "4i", 0.1239, 0, 0.2936], ["Br", "4i", 0.3551, 0, 0.6499], ["Br", "8j", 0.1183, 0.2181, 0.8487]], "relaxed_in": "r²SCAN+rVV10", "before_relaxation": {"source": "a calculated one from the Alexandria database", "space_group": "C2/m", "cell": {"a": 15.315, "b": 7.65, "c": 6.875, "beta": 94.12}, "sites": [["Hg", "4i", 0.1705, 0, 0.6179], ["Ir", "2a", 0, 0, 0], ["Br", "4i", 0.1435, 0, 0.1904], ["Br", "4i", 0.334, 0, 0.597], ["Br", "8j", 0.0578, 0.227, 0.7809]]}}, "notes_on_the_results": {"notes": ["DFT reaches this structure both by itself and after a learned potential has taken the relaxation's first steps. No distortion of lower symmetry was looked for, except any that an order of spins or orbitals brings, so the crystal may be unstable against one.", "Through its 6 Br, Hg shares edges with 2 Hg and 2 Ir. Through its 6 Br, Ir shares edges with 4 Hg.", "The strongest bonds, judged by their lengths, form layers, and the shortest contact between those is Br–Br at 3.58 Å.", "The formation energy is relative to solid Hg, fcc Ir and solid Br₂.", "Spin–orbit coupling changes the gap by at most a third, and on average narrows the direct gaps by under a third of the least one, so the bands are taken not to be inverted by it.", "The two runs' gaps are 0.26 eV with the coupling and 0.26 eV without it. The gap with the coupling is given as it stands, so its difference from the ground state's own gap includes the change of PAW data. The spins' common axis was held where it started, and another may be lower in energy.", "With spin–orbit coupling, Ir's spin density can point many ways within each atom, and r²SCAN has no unique form for that. The run with it takes the locally collinear form, which follows the spin's direction at each point. The gap and Ir's spin can depend strongly on that choice, and on the code. The projected form, which is the DFT code's default and takes only the spin along one axis, tends to give narrower gaps, and the multicollinear form wider ones. None is known to be the most accurate. We haven't tested this form's energies or densities of states against another code."]}, "run_times": {"relaxation_and_ground_state": ["The learned potential PET-MAD, first guess at the structure, which DFT may not use (11 atoms): 18 s on 4 vCPUs (AMD EPYC).", "r²SCAN+rVV10 single point, 3 runs (11 atoms): from 12 s (72 k-points, light settings) to 20 s (30 k-points, spin-polarised) on 4 vCPUs (Intel Xeon), summing to 49 s.", "r²SCAN+rVV10 single point, 21 runs (spin-polarised, light settings): from 9 s (11 atoms, 72 k-points) to 31 s (22 atoms, 24 k-points) on 16 vCPUs (Intel Xeon), summing to 5.2 min.", "r²SCAN+rVV10 relaxation, 11 runs (spin-polarised): from 24 s (11 atoms, 48 k-points, 2 steps) to 3.0 min (22 atoms, 144 k-points, 14 steps) on 16 vCPUs (Intel Xeon), summing to 13 min.", "r²SCAN+rVV10 single point with band energies, 3 runs (22 atoms, 144 k-points, spin-polarised): from 79 s (bands at 45 k-points) to 2.5 min (bands at 98 k-points) on 16 vCPUs (Intel Xeon), summing to 5.5 min.", "r²SCAN+rVV10 single point with band energies (22 atoms, 24 k-points, bands at 13 k-points, spin-polarised): 16 s on 16 vCPUs (Intel Xeon).", "r²SCAN+rVV10+SOC single point with band energies (22 atoms, 24 k-points, bands at 13 k-points, with a search for the band edges over many further k-points): 81 s on 16 vCPUs (Intel Xeon).", "Together these used 6.7 vCPU-hours."]}}